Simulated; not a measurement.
{"formula": "YbMn4Cm3O12", "space_group": "Pm", "property": "Bader charges", "method": {"name": "r²SCAN+U (U = 1.7 eV on Mn), with Bader's analysis of the density", "program": "our DFT code", "known_error": "In our tests on over 100 crystals, our DFT code's and VASP's mean charges of an element differed by 0.01 e in the median, and by about 0.3 e at most, in perchlorates, where our DFT code's match a calculation with all the electrons."}, "notes": ["A Bader charge is not an oxidation state: in a salt it's usually smaller, and in an alloy it also counts how the atoms share the space.", "Our own script averages the atoms' charges, and gives any maximum of the density on a bond between two like atoms of a non-metal or metalloid to those atoms.", "Electrons between the atoms, as in an electride, count as an atom's unless the density has a maximum there.", "The values leave out spin–orbit coupling.", "The remaining notes are on the crystal's structure and ground state.", "Nearly all the compounds of Cm from which the hull is built are copies of like elements' compounds, so a missing competing phase is likelier than usual.", "r²SCAN binds trivalent Yb too weakly, by about 0.6 eV for each Yb atom beyond its usual error, and divalent YbCl₂ by 0.4, in our tests against measurement. It also puts Yb's filled 4f levels too high, which narrows the gap of a compound of divalent Yb or closes it.", "r²SCAN+U can choose the wrong magnetic order, or give one to a crystal that really has none."], "caution": "The crystal's structure or ground state is in some doubt; see the notes after the results.", "structure": {"cell": {"a": 5.353, "b": 7.516, "c": 5.816, "beta": 89.93}, "sites": [["Yb", "1a", -0.0082, 0, -0.0253], ["Mn", "2c", 0.0121, 0.2483, 0.5552], ["Mn", "2c", 0.5104, 0.2465, 0.0524], ["Cm", "1a", 0.5275, 0, 0.4782], ["Cm", "1b", 0.0274, 0.5, 0.1268], ["Cm", "1b", 0.494, 0.5, 0.6301], ["O", "1a", 0.1088, 0, 0.5911], ["O", "1a", 0.3968, 0, 0.0814], ["O", "1b", 0.6055, 0.5, 0.0319], ["O", "1b", 0.9144, 0.5, 0.527], ["O", "2c", 0.2203, 0.2972, 0.8701], ["O", "2c", 0.304, 0.297, 0.3728], ["O", "2c", 0.723, 0.1999, 0.7403], ["O", "2c", 0.8062, 0.194, 0.2284]], "relaxed_in": "r²SCAN+U (U = 1.7 eV on Mn)", "starting_structure": "a guess, made by putting other elements into another crystal's structure, with its cell estimated from like compounds, by learned potentials and a fit to DFT's volumes"}, "values": {"mean_charges_e": {"Yb": 2.09, "Mn": 1.8, "Cm": 2.12, "O": -1.31}, "mean_basin_volumes_Å3": {"Yb": 12.4, "Mn": 7.6, "Cm": 16.1, "O": 11.9}}, "ground_state": {"method": "r²SCAN+U", "program": "our DFT code", "energy_above_hull_meV_per_atom": 11, "magnetic_order": "ferrimagnetic", "kind_of_order_is_decided_in_this_method": false}, "notes_on_the_results": {"notes": ["The remaining notes are on the crystal's structure and ground state.", "The crystal comes out as a metal with its U, which suits insulators: a U favours moments, and an order of charges or orbitals that would open a gap can be missed.", "A further run with spin–orbit coupling ended with markedly other moments than the ground state's, which may or may not be the coupling's doing."]}, "run_times": {"this_property": ["Our DFT code, r²SCAN+U single point with Bader charges (20 atoms, 392 k-points, spin-polarised): 14 min on 16 vCPUs (Intel Xeon)."]}}